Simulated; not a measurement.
{"formula": "La2MnAl3", "space_group": "P6_3/mmc", "property": "magnetic ground state among collinear orders", "method": {"name": "r²SCAN", "program": "dft", "known_error": "On metals of V to Ni other than oxides and halides in our tests, it told rightly whether a magnet has a net moment or is an antiferromagnet in 82 of 96, made strong magnets' net moments 14% too large on average, and gave moments to 13 of 22 that have no magnetic order. Its competing phases and elements may have used any of our builds. Put on one zero, their energies agreed within 0.13 meV per atom in nine of ten, but about one magnetic run in fifty ended in another state."}, "notes": ["The moments are spins alone, and a site's is that within a sphere whose radius is about 0.4 of its atom's shortest bond.", "Plain r²SCAN's moments in the antiferromagnetic metals that we tested were about right where the measured ones are large, but 1 to 2 μB too high where those are about 2 μB or less. Plain r²SCAN also gives moments, small or large, to many metals that have no magnetic order."], "caution": "Some of these results are doubtful; see the notes after them.", "values": {"magnetic_order": "antiferromagnetic", "kind_of_order_is_decided_in_this_method": true, "net_moment_μB_per_formula_unit": 0.0, "site_moments_μB": {"Mn": [3.94, -3.94], "Al": [0.06, -0.06]}, "list_of_orders": [{"order": "the ground state's order (spins opposed in none of the Mn–Mn pairs at 4.51 Å and 2/3 at 5.86 Å)", "energy_meV_per_magnetic_atom": -11.6}, {"order": "parallel spins", "energy_meV_per_magnetic_atom": 0}, {"order": "spins opposed in half of the Mn–Mn pairs at 4.51 Å and none at 5.86 Å", "energy_meV_per_magnetic_atom": 29}, {"order": "spins opposed in half of the Mn–Mn pairs at 4.51 Å and 2/3 at 5.86 Å", "energy_meV_per_magnetic_atom": 35}, {"order": "spins opposed in all of the Mn–Mn pairs at 4.51 Å and 2/3 at 5.86 Å", "energy_meV_per_magnetic_atom": 54}]}, "structure": {"cell": {"a": 5.862, "c": 9.026}, "sites": [["La", "4f", "1/3", "2/3", 0.0702], ["Mn", "2a", 0, 0, 0], ["Al", "6h", 0.8354, 0.6708, 0.25]], "relaxed_in": "r²SCAN", "starting_structure": "a calculated one from the Alexandria database"}, "ground_state": {"method": "r²SCAN", "program": "dft", "energy_above_hull_meV_per_atom": 0}, "notes_on_the_results": {"notes": ["By their coarse meshes of k-points, the list's energies can be several meV off.", "Spins are parallel out to 4.51 Å, and opposed in 2/3 of the Mn–Mn pairs at 5.86 Å and in 2/3 at 7.40 Å. The spins form alternating (100) layers, 5.1 Å apart.", "This is the lowest state found from six collinear starts. The list's distances and energies, per Mn, are from rougher runs with fewer k-points, on the structure relaxed from parallel spins. With the two compared states relaxed and with the full k-points, this state lies 11.8 meV per Mn below parallel spins. The list leaves out further states, from +104 up."]}}